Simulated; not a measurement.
{"formula": "Nb3Sb2Te5", "space_group": "I-43m", "property": "point defect", "of": {"defect": "I on Te's site", "site": ["Te", "12d", 0.25, 0.5, 0]}, "method": {"name": "r²SCAN supercell at one k-point, searched from several starting structures in PBEsol, corrected for its size, and set against HSE06's band edges", "program": "VASP 6.6.1, with our DFT code for the band edges and the permittivity, and pydefect 0.10.1 for the correction", "known_error": "Twenty donors' levels were 0.15 eV from measured ones on average, but the seven deeper than 0.1 eV were 0.4 off and the worst 1.4; formation energies were 0.5 eV off for Schottky and Frenkel pairs, nearly all in halides, and a like calculation of neutral oxygen vacancies was 0.8 eV off."}, "notes": ["I₂ is taken as no richer than at 1000 K and 1 bar, and all else is at 0 K.", "Only the nearest neighbours are listed, so longer bonds may be left out."], "caution": "Some of these results are doubtful; see the notes after them.", "structure": {"cell": {"a": 9.892}, "sites": [["Nb", "12e", 0.3429, 0, 0], ["Sb", "8c", 0.1659, 0.1659, 0.1659], ["Te", "8c", 0.3368, 0.3368, 0.3368], ["Te", "12d", 0.25, 0.5, 0]], "relaxed_in": "r²SCAN", "starting_structure": "a calculated one from the Materials Project"}, "values": {"host_band_gap_eV": 1.25, "stable_charges": [1, 0], "transition_levels": [{"charges": "+1/0", "above_valence_band_eV": 1.24, "below_conduction_band_eV": 0.01, "kind": "shallow donor"}], "formation_energy_with_fermi_level_at_valence_band_top_eV": {"+1": 0.78, "0": 2.02}, "formation_energy_with_fermi_level_in_mid_gap_eV": 1.41, "growth_for_these_energies": {"favours_the_defect": "most", "chemical_potentials_from_elements_at_0_K_eV": {"I": -1.06, "Te": -0.36}, "in_equilibrium_with": ["the phases into which the crystal would decompose, in its place", "I₂ gas at 1000 K and 1 bar", "solid NbSb₂ from the Materials Project", "solid Nb₃SbTe₆ (structure by analogy)"]}}, "ground_state": {"method": "r²SCAN", "program": "our DFT code", "energy_above_hull_meV_per_atom": 6, "magnetic_order": "none"}, "notes_on_the_results": {"notes": ["Charges from +1 to −1 were calculated, in a supercell of 60 atoms whose images lie 9.9 Å apart. There, at one mean-value k-point, away from Γ, VASP relaxed eight defect structures with PBEsol, and then, with r²SCAN, the best at each charge that the defect held. A relaxation stops, often at its first step in the second functional, once it is predicted to gain under 4 meV more in the first or 8 meV in the second, and that gain is counted. One that runs out of steps may have up to 50 meV left. The size correction (after Kumagai and Oba) uses a static permittivity of 24. Of two sites it is on the one that is lowest at a charge of +1, by 0.23 eV in PBEsol. Its other charges were started only there, and on another site its levels may differ.", "Aligned by the mean electrostatic potential, HSE06's valence-band top lies 0.21 eV below r²SCAN's, and its conduction-band bottom 0.01 eV below r²SCAN's, whose gap is 1.05 eV with the supercell's settings. These values leave out spin–orbit coupling, which narrows the ground state's gap by 0.08 eV. Unless it is said below, a deep level stays put while those edges move, so its depth changes by that edge's shift.", "The level (+1/0) is shallow: no deeper state of its electron was found by a search that began in PBEsol, and a hydrogen-like model with a calculated band mass of 0.38 free-electron masses binds it by under 0.01 eV.", "At a charge of +1, it has 4 Nb at 2.94 Å and 4 Te at 3.51 Å, where Te had 4 Nb at 2.92 Å and 4 Te at 3.50 Å.", "These energies put the crystal 6 meV per atom above its competing phases of other formulas, which is within the functional's error, so it is taken as level with them, which narrows the chemical potentials' range or fixes them.", "At a charge of −1 the extra electrons spread widely from each of the search's usual starting structures that settled in PBEsol, whose conduction band lies too low. So three distorted starting structures were relaxed again at a k-point where that band lies 0.17 eV higher. None gave a settled structure with those electrons localised in the gap. A DX centre isn't ruled out.", "The remaining notes are on the crystal's structure and ground state.", "Without spin–orbit coupling, a narrow gap in r²SCAN of a compound of Sb, Te, Hg or Tl can be too wide as well as too narrow."]}, "run_times": {"this_property": ["Our DFT code, HSE06 single point with band energies (20 atoms, 32 k-points, bands at 4 k-points): 3.6 min on 16 vCPUs (AMD EPYC).", "Our DFT code, r²SCAN single point with band energies (20 atoms, 4×4×4 k-mesh, bands at 4 k-points): 28 s on 4 vCPUs (AMD EPYC).", "Our DFT code, r²SCAN DFPT Γ-point phonons, permittivity and Born charges with their ground state (20 atoms, 4×4×4 k-mesh, further k-points of its own for the field's response): 3.5 min on 16 vCPUs (AMD EPYC).", "pydefect, finite-size charge corrections, 7 runs: 2 to 3 s each on 4 vCPUs, summing to 18 s.", "Its runs, timed or not, include those on the perfect crystal, and any on an element, but not those behind its hull of competing phases."]}}